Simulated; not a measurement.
{"formula": "CaAl2C2", "space_group": "P-3m1", "property": "Seebeck coefficient against doping and temperature", "of": {"carriers": "electrons"}, "method": {"name": "Boltzmann equation at a constant relaxation time, on r²SCAN's bands with spin–orbit coupling", "program": "The DFT code and BoltzTraP2 26.3.1", "known_error": "In our only tests with gaps over 1 eV in r²SCAN, on three oxides and TiCoSb, whose gaps reach 2.2 eV, it fell short of all 14 measured coefficients, typically by a third."}, "notes": ["BoltzTraP2 interpolated the bands from 437 k-points that symmetry leaves distinct, and misses further points near the edges by about 1 meV.", "Each mass is that of one parabolic band with as many electrons and the same conductivity or Seebeck coefficient. Those are of the electrons alone, and count the undoped crystal's own among them.", "The values without an axis are for grains of all orientations side by side.", "While one sign of carrier conducts, the coefficient depends on how the relaxation time changes with energy, and not on its length. The second set of values has scattering in proportion to the density of states, which in doped crystals missed measurements by more, nearly always falling short, and sometimes had the wrong sign.", "The highest power factor is sought among the dopings of 10¹⁷ to 10²¹ per cm³ that give the coefficient the carriers' own sign, and leave the Fermi level within 0.5 eV of the gap.", "Doping only moves the Fermi level in the static crystal's bands, which is crude at 10²¹ per cm³. Phonon drag and polarons are left out, and whether the crystal can be so doped or so heated isn't calculated.", "The remaining notes are on the crystal's structure and ground state.", "The gap in r²SCAN is typically 20 to 30% too narrow, by our tests."], "caution": "Some of these results are doubtful; see the notes after them.", "structure": {"cell": {"a": 3.461, "c": 6.248}, "sites": [["Ca", "1a", 0, 0, 0], ["Al", "2d", "1/3", "2/3", 0.3651], ["C", "2d", "1/3", "2/3", 0.7108]], "relaxed_in": "r²SCAN", "starting_structure": "a calculated one from the Open Quantum Materials Database"}, "values": {"net_doping_per_cm3": [1e+18, 1e+19, 1e+20, 1e+21], "seebeck_coefficient_microvolt_per_K": {"300 K": [-527, -330, -148, -36], "600 K": [-614, -416, -224, -71], "900 K": [-631, -466, -271, -101]}, "seebeck_coefficient_with_scattering_by_density_of_states_microvolt_per_K": {"300 K": [-480, -285, -114, -23], "600 K": [-570, -373, -184, -46], "900 K": [-606, -422, -229, -68]}, "seebeck_coefficient_by_axis_microvolt_per_K": {"a": {"300 K": [-526, -330, -147, -36], "600 K": [-613, -415, -222, -70], "900 K": [-638, -464, -270, -100]}, "c": {"300 K": [-534, -338, -156, -43], "600 K": [-626, -429, -236, -80], "900 K": [-568, -478, -284, -106]}}, "conductivity_over_relaxation_time_1e18_per_ohm_m_s": {"300 K": [0.07, 0.7, 6.9, 64], "600 K": [0.068, 0.68, 6.8, 63], "900 K": [0.07, 0.66, 6.6, 61]}, "conductivity_over_relaxation_time_by_axis_1e18_per_ohm_m_s": {"a": {"300 K": [0.097, 0.97, 9.5, 86], "600 K": [0.094, 0.94, 9.3, 84], "900 K": [0.095, 0.9, 9.0, 83]}, "c": {"300 K": [0.016, 0.16, 1.7, 19], "600 K": [0.017, 0.17, 1.8, 19], "900 K": [0.02, 0.18, 1.8, 19]}}, "undoped_seebeck_coefficient_microvolt_per_K": {"600 K": -379, "900 K": -283}, "undoped_seebeck_coefficient_with_scattering_by_density_of_states_microvolt_per_K": {"600 K": -655, "900 K": -514}, "undoped_seebeck_coefficient_by_axis_microvolt_per_K": {"a": {"600 K": -507, "900 K": -389}, "c": {"600 K": 334, "900 K": 252}}, "undoped_conductivity_over_relaxation_time_1e18_per_ohm_m_s": {"600 K": 0.00028, "900 K": 0.02}, "undoped_conductivity_over_relaxation_time_by_axis_1e18_per_ohm_m_s": {"a": {"600 K": 0.00035, "900 K": 0.025}, "c": {"600 K": 0.00013, "900 K": 0.0098}}, "undoped_carriers_of_each_sign_per_cm3": {"600 K": 2800000000000000.0, "900 K": 2.1e+17}, "fermi_level_above_the_conduction_band_bottom_eV": {"300 K": [-0.09, -0.03, 0.05, 0.27], "600 K": [-0.24, -0.12, 0.01, 0.27], "900 K": [-0.41, -0.23, -0.04, 0.25]}, "conductivity_mass_in_electron_masses": {"300 K": [0.4, 0.4, 0.41, 0.44], "600 K": [0.41, 0.41, 0.42, 0.45], "900 K": [0.43, 0.43, 0.43, 0.46]}, "seebeck_mass_in_electron_masses": {"300 K": [1.3, 1.3, 1.3, 1.2], "600 K": [1.3, 1.3, 1.3, 1.2], "900 K": [1.3, 1.3, 1.2, 1.2]}, "highest_power_factor_over_relaxation_time_1e10_W_per_m_K2_s": {"300 K": 15, "600 K": 40, "900 K": 68}, "doping_at_that_power_factor_per_cm3": {"300 K": 1e+20, "600 K": 3e+20, "900 K": 5e+20}, "seebeck_coefficient_at_that_power_factor_microvolt_per_K": {"300 K": -137, "600 K": -140, "900 K": -146}, "gap_of_these_bands_eV": 1.12}, "ground_state": {"method": "r²SCAN", "program": "dft", "energy_above_hull_meV_per_atom": 0, "magnetic_order": "none"}, "notes_on_the_results": {"notes": ["The undoped crystal's own electrons and holes change the coefficient by 10 μV/K or more up to 10¹⁸ per cm³ at 900 K, and the second set's often at heavier doping and lower temperature too. Those values hang on the gap, and on giving electrons and holes the same relaxation time. r²SCAN usually makes a gap too narrow. HSE06 gives these bands a gap of 1.59 eV.", "The bands have a gap of 1.12 eV, against a gap of 1.12 eV without spin–orbit coupling.", "Within 0.3 eV of their bottom, the conduction bands have minima at M (3 valleys). Valleys with a barrier of under 15 meV between them count as one.", "The undoped values hang on the gap, and the coefficient above all on the assumption that electrons and holes have the same relaxation time. At 600 K they hold only for a perfect crystal, since a real one's defects can outnumber so few carriers. At 600 K the coefficient can be tens of μV/K off, since the sums count no state over 18 kT from the Fermi level. At 300 K the gap is too wide for the sums to give them."]}, "run_times": {"this_property": ["r²SCAN+SOC single point with band energies (5 atoms, 196 k-points, bands at 84 k-points): 11 s on 4 vCPUs (AMD EPYC).", "r²SCAN+SOC single point with band energies, 2 runs (5 atoms, 196 k-points): 5 s (bands at 195 k-points) and 6 s (bands at 198 k-points) on 16 vCPUs (AMD EPYC).", "BoltzTraP2, band interpolation and Boltzmann transport (5 atoms, 6 bands, 437 irreducible k-points): 9 s on 4 vCPUs (AMD EPYC).", "BoltzTraP2, band interpolation and search for valleys (5 atoms, 6 bands, 437 irreducible k-points): 7 s on 4 vCPUs (AMD EPYC).", "Together these used 4.7 vCPU-minutes."]}}